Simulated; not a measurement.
{"formula": "YCu2", "space_group": "Imma", "property": "relaxed structure and ground state", "method": {"name": "PBE+D3", "program": "dft", "in_general": "The crystal is relaxed with density functional theory in a plane-wave PAW code, using PBE+D3, with spin. That is PBE, a GGA functional, with the D3(BJ) correction for dispersion forces. DFT starts from a learned potential's guess (PET-MAD or PET-OMat) where that lies near the starting structure, and from the starting structure too where the guess goes far. A few collinear magnetic orders are tried wherever a moment survives, and the relaxation keeps the starting symmetry unless such an order lowers it. All this is at 0 K, for perfectly ordered crystals, without zero-point energy, spin–orbit coupling or a Hubbard U."}, "structure": {"cell": {"a": 4.255, "b": 6.681, "c": 7.241}, "sites": [["Y", "4e", 0, 0.25, 0.0467], ["Cu", "8h", 0, 0.0531, 0.6645]], "relaxed_in": "PBE+D3", "starting_structure": "a measured one from the Crystallography Open Database", "before_relaxation": {"space_group": "Imma", "cell": {"a": 4.308, "b": 6.891, "c": 7.303}, "sites": [["Y", "4e", 0, 0.25, 0.046], ["Cu", "8h", 0, 0.052, 0.662]]}}, "values": {"volume_Å3_per_atom": 17.15, "density_g_per_cm3": 6.97, "formation_energy_eV_per_atom": -0.229, "band_gap_eV": 0.0, "magnetic_order": "none"}, "measured": ["Measured at an unlisted temperature: a = 4.308 Å, b = 6.891 Å and c = 7.303 Å (Kejriwal and Ryba, Acta Crystallographica 16, 853, 1963; COD 2310298). The relaxed volume is 5.0% smaller. In the measured cell, the relaxed fractional coordinates put every atom within 0.02 Å of its measured place."], "notes_on_the_results": {"notes": ["Relaxed YCu₂: space group Imma, 6 atoms in the primitive cell, 17.15 Å³ per atom, 6.97 g/cm³", "Neighbours: Y has 12 Cu (2 at 2.91, 4 at 2.93 and 6 at 3.06 Å) and 4 Y (2 at 3.41 and 2 at 3.63 Å). Cu has 4 Cu (2 at 2.46, 1 at 2.49 and 1 at 2.63 Å) and 6 Y (1 at 2.91, 2 at 2.93 and 3 at 3.06 Å).", "Formation energy: −0.229 eV per atom, from hcp Y (space group P6_3/mmc) and fcc Cu (space group Fm-3m).", "Magnetism: no moments. No lower state came from starting with parallel or opposed spins.", "Band gap (PBE+D3): none, so it is a metal. The density of states at the Fermi level, averaged over about 0.1 eV, is 0.61 per eV per atom."]}, "run_times": {"this_calculation": ["PBE+D3 single point, 12 runs: from 4 s (6 atoms, 320 k-points, light settings) to 67 s (12 atoms, 160 k-points, spin-polarised, light settings) on 4 vCPUs, summing to 5.2 min.", "PBE+D3 relaxation (6 atoms, 360 k-points, 9 steps): 56 s on 4 vCPUs (Intel Xeon).", "PBE+D3 single point with band energies (6 atoms, 500 k-points, bands at 356 k-points): 21 s on 4 vCPUs (AMD EPYC).", "s-dftd3, D3 dispersion energies at several volumes (6 atoms): 1 s on 4 vCPUs (AMD EPYC).", "Together these used 26 vCPU-minutes."]}}